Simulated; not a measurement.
{"formula": "CeNiAsO", "space_group": "P4/nmm", "property": "electric field gradients and quadrupole couplings", "method": {"name": "r²SCAN", "program": "our DFT code", "known_error": "In our tests on 74 crystals, none a known magnet or with a U, 83 quadrupole couplings lay typically 10% from the measured ones, but small ones can be far off, and in four salts with nearly degenerate d orbitals Fe's Mössbauer splittings were mostly 1.6 to 3 times too large."}, "notes": ["The gradients are for atoms at rest. Vzz is the tensor's principal value of largest size. A coupling is the size of eQVzz/h, for the isotope's tabulated quadrupole moment Q (Stone, IAEA, INDC(NDS)-0833, 2021).", "Spin–orbit coupling is left out, which can move the gradients at and beside Ce. In our tests it moved some heavy elements' by next to nothing, and Bi's in Bi₂Se₃ by over half.", "The gradient at Ni is less sure than the known error says. In our repeats of gradients over 0.3 × 10²¹ V/m² that passed our other checks, our DFT code's and VASP's sizes differed by over a quarter at 17 of 48 sites of Ni and 12 of 44 of Ir, against 4% of all others.", "The gradients are those of the magnetic state, whose order, uneven filling of the orbitals or slight distortion can give a site a gradient or an asymmetry that the structure's symmetry forbids. Where it makes a site's atoms differ, the largest is given. An NQR line leaves out the hyperfine field of that order, which would split it.", "The remaining notes are on the crystal's structure and ground state.", "r²SCAN leaves the 4f electron of trivalent Ce at the Fermi level, which can make an insulator a metal. A partly filled 4f shell has several states in r²SCAN, and a calculation can end in one that is up to 0.1 eV per atom above the lowest.", "r²SCAN can give a metal moments that are too large, or that the real one lacks, and can choose the wrong order."], "caution": "Some of these results are doubtful; see the notes after them.", "structure": {"origin_choice": 2, "cell": {"a": 4.005, "c": 8.124}, "sites": [["Ce", "2c", 0.25, 0.25, 0.3502], ["Ni", "2a", 0.75, 0.25, 0], ["As", "2c", 0.25, 0.25, 0.8533], ["O", "2b", 0.75, 0.25, 0.5]], "relaxed_in": "r²SCAN", "starting_structure": "a calculated one from the Materials Project"}, "values": {"sites": {"Ce": {"Vzz_1e21_V_per_m2": null}, "Ni": {"Vzz_1e21_V_per_m2": 1.53, "asymmetry": 0.0, "isotope": "61Ni", "quadrupole_coupling_size_MHz": 6.0, "highest_NQR_line_MHz": 3.0}, "As": {"Vzz_1e21_V_per_m2": 1.42, "asymmetry": 0.29, "Vzz_axis": "at 54° to its shortest bond (to Ni)", "isotope": "75As", "quadrupole_coupling_size_MHz": 10.7, "highest_NQR_line_MHz": 5.42}, "O": {"Vzz_1e21_V_per_m2": 0.74, "asymmetry": 0.15, "isotope": "17O", "quadrupole_coupling_size_MHz": 0.459, "highest_NQR_line_MHz": 0.137}}}, "ground_state": {"method": "r²SCAN", "program": "our DFT code", "energy_above_hull_meV_per_atom": 0, "magnetic_order": "antiferromagnetic"}, "notes_on_the_results": {"notes": ["In 10²¹ V/m², Vzz comes out as +1.64 (asymmetry 0.76) at Ce. That isn't given as a value, since the f shell may be partly filled, and this calculation can't be relied on for which of its orbitals are filled.", "At As, a coarser mesh of k-points changes the gradient by 8%.", "By Löwdin's projections, As's p orbital along the axis of Vzz holds 1.27 electrons, and the two across it 1.31 each on average. These counts move charge from anions to cations, so they compare only between sites with like neighbours, and to about 0.03 electron. In our tests an imbalance of under 0.2 electron followed the gradient poorly.", "At Ni and O, a coarser mesh of k-points may change the gradient by up to a quarter, or by 0.04 × 10²¹ V/m² where it is small.", "The remaining notes are on the crystal's structure and ground state.", "In its magnetic order, a distortion strains the crystal by up to 0.3%, which is averaged out in the structure that is given."]}, "run_times": {"this_property": ["Our DFT code, r²SCAN single point with electric field gradients, 2 runs (16 atoms, spin-polarised): 2.8 min (324 k-points) and 7.6 min (720 k-points) on 16 vCPUs (Intel Xeon).", "Our DFT code, r²SCAN single point (16 atoms, 384 k-points, spin-polarised): 4.4 min on 16 vCPUs (Intel Xeon).", "Together these used 4.0 vCPU-hours."]}}